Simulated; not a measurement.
{"formula": "Nb6MnGa", "space_group": "Pm-3", "property": "relaxed structure and formation energy", "method": {"name": "r²SCAN", "program": "dft", "known_error": "On magnetic metals in our tests, it missed measured formation enthalpies by 0.08 eV per atom and volumes by 2% on average. Its competing phases and elements may have used any of our builds. Put on one zero, their energies agreed within 0.13 meV per atom in nine of ten, but about one magnetic run in fifty ended in another state."}, "notes": ["A learned potential took the relaxation's first steps, and DFT finished it. No distortion of lower symmetry was looked for, except any that an order of spins or orbitals brings, so the crystal may be unstable against one.", "The hull is built from a list of measured and predicted phases of these elements, in the same method. Most of those were relaxed by a learned potential and then loosely by DFT, which in a few left the potential's cell as it was.", "In our tests the cohesive energies of 22 transition metals missed by 0.4 eV per atom on average, and a compound carries its elements' errors in proportion.", "The states at the Fermi level are averaged over about 0.1 eV.", "The formation energy is relative to bcc Nb, antiferromagnetic δ-Mn (lower in r²SCAN than its usual form) and α-Ga.", "Our list of phases has no other structure of this formula, so none was compared.", "r²SCAN can give a metal moments that are too large, or that the real one lacks, and can choose the wrong order."], "values": {"formation_energy_eV_per_atom": -0.149, "energy_above_hull_meV_per_atom": 0, "cohesive_energy_eV_per_atom": 5.73, "band_gap_eV": 0.0, "states_at_fermi_level_per_eV_per_atom": 0.62, "unenhanced_sommerfeld_coefficient_mJ_per_K2_per_mol_of_atoms": 1.46, "density_g_per_cm3": 8.25, "volume_Å3_per_atom": 17.16, "magnetic_order": "ferrimagnetic", "kind_of_order_is_decided_in_this_method": true, "net_moment_μB_per_formula_unit": 0.46, "dimensions_of_bonding": 3, "is_polar": false, "nearest_neighbours_Å": {"Nb–Nb": 2.53, "Nb–Mn": 2.87, "Nb–Ga": 2.89}, "neighbours": {"Nb": "10 Nb (1 at 2.53, 1 at 2.63 and 8 at 3.16 Å), 2 Mn at 2.87 Å and 2 Ga at 2.89 Å", "Mn": "12 Nb at 2.87 Å [icosahedron]", "Ga": "12 Nb at 2.89 Å [icosahedron]"}, "lowest_mixture_of_other_formulas": [{"formula": "Nb", "share_of_atoms": 0.5}, {"formula": "Nb3Ga2", "space_group": "P4/mbm", "share_of_atoms": 0.312, "formation_energy_eV_per_atom": -0.449, "structure_is_from": "the Materials Project"}, {"formula": "NbMn2", "space_group": "Ama2", "share_of_atoms": 0.188, "formation_energy_eV_per_atom": -0.037}], "energy_above_that_mixture_meV_per_atom": -2}, "structure": {"cell": {"a": 5.159}, "sites": [["Nb", "6f", 0.2452, 0, 0.5], ["Mn", "1a", 0, 0, 0], ["Ga", "1b", 0.5, 0.5, 0.5]], "relaxed_in": "r²SCAN", "before_relaxation": {"source": "a calculated one from the Alexandria database", "space_group": "Pm-3", "cell": {"a": 5.155}, "sites": [["Nb", "6f", 0.2442, 0, 0.5], ["Mn", "1a", 0, 0, 0], ["Ga", "1b", 0.5, 0.5, 0.5]]}}, "run_times": {"relaxation_and_ground_state": ["The learned potential PET-OMat, first guess at the structure, which DFT may not use (8 atoms): 12 s on 4 vCPUs (AMD EPYC).", "r²SCAN single point, 5 runs (spin-polarised): from 8 s (8 atoms, 5×5×5 k-mesh) to 23 s (16 atoms, 6×6×6 k-mesh, light settings) on 4 vCPUs (AMD EPYC), summing to 85 s.", "r²SCAN single point, 5 runs (spin-polarised): from 12 s (16 atoms, 216 k-points, light settings) to 70 s (32 atoms, 160 k-points) on 16 vCPUs (AMD EPYC), summing to 3.1 min.", "r²SCAN relaxation, 3 runs (spin-polarised, 5 steps): from 9 s (8 atoms, 250 k-points) to 63 s (32 atoms, 72 k-points) on 16 vCPUs (AMD EPYC), summing to 99 s.", "r²SCAN single point with band energies (8 atoms, 686 k-points, bands at 100 k-points, spin-polarised): 10 s on 16 vCPUs (AMD EPYC).", "Together these used 85 vCPU-minutes."]}}